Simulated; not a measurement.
{"what": "The passage of one Ir atom through monolayer 1T-SnS₂ with one S vacancy in the upper face.", "series": ["Metals through monolayer 1T-SnS₂ with one S vacancy in the upper face (the metal changes)", "Ir through openings in monolayer 1T-SnS₂ (the opening changes)", "Ir through sheets with one chalcogen vacancy in the upper face (the sheet changes)"], "method": "Plane-wave PAW DFT in our DFT code, with a smooth cutoff about 570 eV, Gaussian smearing of 0.01 eV, a dipole correction and a search for lower electronic states at each minimum and top. Structures, and every value that names no other method, are from r²SCAN+rVV10 on Γ alone, at its own lattice constant. The values of HSE06+rVV10, rev-vdW-DF2, RPBE are single points at those structures, and not their own minima or saddles. HSE06's rVV10 has our DFT code's own fitted damping. RPBE has no dispersion. Each value under energies includes the change that r²SCAN+rVV10 gave on a Γ-centred 3×3 k-mesh. The periodic cell is neutral, with one guest, and the sheet free-standing, with no substrate, metal film or field. Energies are static, with no zero-point or thermal terms, and with collinear spin and no spin–orbit coupling.", "search": "The learned potential PET-MAD-S 1.6 proposed the structures: it dropped the atom on up to ten spots of each face (or of one, where they're alike) and put it at 16 random places in the sheet, all within 2.7 Å of the defect's middle, and relaxed 15 ways through, of which 3 had their minima relaxed in DFT. The minima and tops given here were then relaxed in r²SCAN+rVV10, with every atom free and the cell fixed, the tops by a climbing elastic band. The atom was also dropped into the widest channel in r²SCAN+rVV10 itself. The path is the lowest over all those hops, which may be joined through copies by symmetry. Hops that looked far lower than the highest weren't climbed. No path was tried on which the atom stays behind in place of one of the sheet's, so a lower route may exist.", "lab_check": "The barriers are unchecked, as we found no measured one for a metal's passage through a known opening. Against related measurements, mostly on supported sheets or bulk crystals, r²SCAN+rVV10 missed two of our marks. Taking a top under the free atom's energy plus 0.3 eV as passable, it gave 4 of 5 reported outcomes (3 of them inferred with DFT's help), but not the only one that was blocked, Au at bilayer silica. For K on graphene it gave a binding 46% (0.46 eV) stronger, and a height just over 7% lower, than those on graphite, against marks of 25% and 7%. It met our marks on 6 bond lengths in graphene's holes (1.2% off on average; 4 are EXAFS fits of N-doped carbon powders) and on adatoms' sites and magnetism (5 of 6 right, but not Co's site).", "known_errors": "The search can miss a lower path or minimum. A second one, with other random starts and twice the effort, moved 5 of 58 random cases' barriers by over 0.1 eV: one down by 0.4 eV (53%), and four up by 8 to 14%. Another learned potential led DFT to a barrier over 0.1 eV lower in 2 of 27 (by 4 to 5%), and to such a deeper minimum in 1 of 28 (by 7% of its binding). Cells about twice as large moved 10 barriers by 0.05 eV on average (1.5% of their mean, but 45% of the smallest), and their binding energies by up to 7%, though the cases that depend most on the k-mesh weren't among them. In 4 cases VASP, on the same structures, differed by up to 0.02 eV in the barrier (at most 8%) and up to 0.13 eV in the binding energy (29% of that one).", "definitions": "A minimum counts if the guest has pulled none of the sheet's atoms from its place and lies within 3.5 Å of the defect's axis, or else only where no other was found. A landing is the lowest such one that an atom dropped from that side relaxed into, which can lie within the sheet, or at which the proposed paths stopped at over 2.0 Å from the middle on that side, if the way from there has the same top. A barrier is the path's top over that landing, so it leaves out the energy to get away again afterwards. The binding energy is the free atom's and the empty sheet's, less that of the deepest minimum that counts, which needn't lie on the path. A height is over the sheet's middle plane, as that lies about the atom. The solid metal is fcc Ir. An atom is out of its place if it has lost over half of its bonds or, except at a landing, if the guest has taken its site. Such exchanges weren't searched for, and can lie much deeper.", "empty_sheet": {"cell": "Sn16S31", "unstrained_lattice_constant_A": 3.655, "faces_are_alike": false, "widest_straight_channel_radius_to_the_nuclei_A": 1.97, "cell_moment_muB": {"r²SCAN+rVV10": 0.0, "HSE06+rVV10": 0.0, "rev-vdW-DF2": 0.0, "RPBE": 0.0}, "highest_filled_and_lowest_empty_level_from_the_upper_vacuum_eV": {"r²SCAN+rVV10": [-6.21, -5.1], "HSE06+rVV10": [-6.47, -4.92]}, "about": "This is the lowest form that was found from starts near the plain cut. One whose atoms have hopped to other sites could be lower.", "largest_move_as_the_opening_relaxed_A": 0.54}, "free_atom_moment_muB": {"r²SCAN+rVV10": 3.0, "HSE06+rVV10": 3.0, "rev-vdW-DF2": 3.0, "RPBE": 3.0}, "outcome": "On the way from below the atom meets a trap, out of which it has to climb about 3.0 eV in r²SCAN+rVV10, more than the barrier from that side.", "energies": {"binding_energy_eV": {"r²SCAN+rVV10": 7.4, "HSE06+rVV10": 7.31, "rev-vdW-DF2": 7.53, "RPBE": 6.37}, "top_over_the_free_atom_eV": {"r²SCAN+rVV10": -4.43, "HSE06+rVV10": -4.25, "rev-vdW-DF2": -4.84, "RPBE": -3.71}, "top_over_the_deepest_minimum_eV": {"HSE06+rVV10": 3.06, "rev-vdW-DF2": 2.69, "RPBE": 2.66}, "deepest_minimum_over_the_solid_metal_eV": {"r²SCAN+rVV10": 0.19}, "deepest_minimum_over_an_adatom_on_the_perfect_sheet_eV": {"r²SCAN+rVV10": -1.73, "HSE06+rVV10": -1.94, "rev-vdW-DF2": -1.4, "RPBE": -1.38}, "top_over_an_adatom_on_the_perfect_sheet_eV": {"HSE06+rVV10": 1.13, "rev-vdW-DF2": 1.29, "RPBE": 1.29}}, "deepest_minimum": {"nearest_neighbours_A": {"S": [2.35, 2.35, 2.49], "Sn": [2.52, 2.56, 2.56]}, "guest_hirshfeld_moment_muB": 0.3, "guest_bader_charge_e": -0.17, "sheet_bonds_opened": ["S–Sn from 2.55 to 3.06 Å", "S–Sn from 2.55 to 3.05 Å"], "largest_move_of_a_sheet_atom_A": 0.69, "cell_moment_muB": {"r²SCAN+rVV10": 1.0, "HSE06+rVV10": 1.0, "rev-vdW-DF2": 1.0, "RPBE": 1.0}, "highest_filled_and_lowest_empty_level_from_the_upper_vacuum_eV": {"r²SCAN+rVV10": [-5.99, -5.53], "HSE06+rVV10": [-6.32, -5.3]}}, "top_of_the_path": {"nearest_neighbours_A": {"S": [2.28, 2.33], "Sn": [2.54, 2.55, 2.73]}, "guest_hirshfeld_moment_muB": 0.15, "guest_bader_charge_e": -0.25, "sheet_bonds_opened": ["S–Sn from 2.63 to 3.17 Å", "S–Sn from 2.54 to 3.38 Å", "S–Sn from 2.55 to 3.13 Å"], "largest_move_of_a_sheet_atom_A": 1.11, "cell_moment_muB": {"r²SCAN+rVV10": 1.0, "HSE06+rVV10": 1.0, "rev-vdW-DF2": 1.0, "RPBE": 1.0}, "highest_filled_and_lowest_empty_level_from_the_upper_vacuum_eV": {"r²SCAN+rVV10": [-5.57, -5.3], "HSE06+rVV10": [-5.76, -5.17]}, "energy_of_bending_the_sheet_alone_eV": 3.61}, "structures": {"about": "Cartesian positions in Å, from r²SCAN+rVV10, of the guest and of 24 of the sheet's atoms about its way.", "cell": [[14.62, 0.0, 0.0], [-7.31, 12.662, 0.0], [0.0, 0.0, 17.0]], "empty": ["Sn -1.66 0.96 0.51", "S -1.89 -1.12 -1.50", "S -1.78 3.39 1.67", "S -3.45 1.99 -1.14", "Sn 1.84 -5.31 -0.04", "Sn -0.08 -2.30 -0.35", "S 1.70 -3.05 1.30", "S 0.00 -4.39 -1.63", "Sn 1.95 1.22 -0.35", "S 3.49 0.05 1.30", "S 1.73 -1.00 -1.58", "Sn -0.02 4.22 0.03", "S 1.86 3.09 1.40", "S 0.03 2.20 -1.50", "Sn 3.62 -2.09 -0.10", "S 3.64 -4.22 -1.51", "Sn 5.52 1.06 -0.05", "S 5.47 -1.04 -1.51", "S 3.81 2.20 -1.63", "S -3.83 -0.15 1.67", "Sn -1.86 -5.31 -0.01", "Sn -3.67 -2.10 0.03", "S -1.75 -3.16 1.40", "S -3.67 -4.22 -1.45"], "deepest_minimum": ["Ir -0.08 0.05 -0.73", "Sn -2.02 1.17 0.42", "S -1.81 -1.21 -1.69", "S -1.83 3.31 1.59", "S -3.60 2.08 -1.32", "Sn 1.84 -5.30 0.01", "Sn 0.02 -2.29 0.33", "S 1.95 -3.20 1.54", "S 0.00 -4.16 -1.34", "Sn 2.00 1.13 0.32", "S 3.75 -0.09 1.54", "S 1.88 -1.08 -1.78", "Sn 0.00 4.18 -0.10", "S 1.81 3.27 1.56", "S 0.14 2.17 -1.69", "Sn 3.58 -2.07 -0.21", "S 3.62 -4.26 -1.54", "Sn 5.51 1.05 0.01", "S 5.50 -1.00 -1.54", "S 3.60 2.08 -1.35", "S -3.78 -0.07 1.59", "Sn -1.84 -5.30 0.03", "Sn -3.62 -2.09 -0.11", "S -1.93 -3.20 1.56", "S -3.62 -4.25 -1.50"], "top_of_the_path": ["Ir 0.49 -0.68 0.34", "Sn -1.70 0.93 0.61", "S -2.41 -1.27 -2.37", "S -1.80 3.20 1.80", "S -3.38 1.98 -1.14", "Sn 1.83 -5.25 -0.14", "Sn -0.51 -2.27 -1.37", "S 1.51 -2.46 1.34", "S 0.03 -4.55 -1.97", "Sn 2.07 1.30 0.58", "S 3.95 0.04 1.71", "S 1.91 -1.05 -1.47", "Sn 0.01 4.17 0.25", "S 1.96 3.41 1.85", "S 0.17 2.07 -1.11", "Sn 3.68 -2.05 0.09", "S 3.70 -4.22 -1.42", "Sn 5.61 1.09 0.14", "S 5.48 -1.01 -1.38", "S 3.65 2.09 -1.19", "S -3.79 -0.31 1.45", "Sn -1.90 -5.31 -0.29", "Sn -3.78 -2.15 -0.41", "S -1.76 -3.05 0.82", "S -3.84 -4.40 -1.70"]}, "run_times": ["relaxation with r²SCAN+rVV10 in our DFT code (3 atoms): 7 s on 8 vCPUs (AMD EPYC).", "starting structures, relaxed by the learned potential PET-MAD-S 1.6 (47 atoms): 28 s on 4 vCPUs (AMD EPYC).", "r²SCAN+rVV10 relaxations in our DFT code, with searches for lower electronic states, 28 runs (47 to 48 atoms): 24 to 341 s each on 16 vCPUs (AMD EPYC).", "a search for resting places and paths, by the learned potential PET-MAD-S 1.6 (48 atoms): 798 s on 8 vCPUs (Intel Xeon).", "r²SCAN+rVV10 climbing elastic band in our DFT code, with a search for lower electronic states at its top, 8 runs (48 atoms): 379 to 1,242 s each on 16 vCPUs (AMD EPYC).", "single points in our DFT code, with searches for lower electronic states, by r²SCAN+rVV10, rev-vdW-DF2, RPBE, 6 runs (1 to 48 atoms): 139 to 849 s each on 16 vCPUs (AMD EPYC).", "HSE06+rVV10 single point in our DFT code, started from r²SCAN+rVV10's, with searches for lower electronic states, 6 runs (1 to 48 atoms): 18 to 58 s each on one H200.", "single points in our DFT code, with searches for lower electronic states, by r²SCAN+rVV10 (47 atoms): 153 s on 16 vCPUs (AMD EPYC).", "r²SCAN+rVV10 relaxation of the solid metal in our DFT code (1 atoms): 9 s on 8 vCPUs (AMD EPYC)."]}